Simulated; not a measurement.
{"formula": "MoFePt6", "space_group": "P4/mmm", "property": "magnetic ground state among collinear orders", "method": {"name": "r²SCAN", "program": "dft", "known_error": "On metals of V to Ni other than oxides and halides in our tests, it told rightly whether a magnet has a net moment or is an antiferromagnet in 82 of 96, made strong magnets' net moments 14% too large on average, and gave moments to 13 of 22 that have no magnetic order. Its competing phases and elements may have used any of our builds. Put on one zero, their energies agreed within 0.13 meV per atom in nine of ten, but about one magnetic run in fifty ended in another state."}, "notes": ["The moments are spins alone, and a site's is that within a sphere whose radius is about 0.4 of its atom's shortest bond.", "A label such as Pt3 counts that element's sites, in the structure's order.", "The values with spin–orbit coupling rest on a further run, with no atom moved and the spins started along c. All the others leave it out.", "r²SCAN puts the magnetic metals Cr, Fe and Co too low in energy beside many of their compounds, so one that has been made can seem unstable, most of all where that element is among its competing phases.", "Plain r²SCAN's moments in the antiferromagnetic metals that we tested were about right where the measured ones are large, but 1 to 2 μB too high where those are about 2 μB or less. Plain r²SCAN also gives moments, small or large, to many metals that have no magnetic order."], "caution": "Some of these results are doubtful; see the notes after them.", "structure": {"cell": {"a": 3.914, "c": 7.821}, "sites": [["Mo", "1a", 0, 0, 0], ["Fe", "1b", 0, 0, 0.5], ["Pt", "1c", 0.5, 0.5, 0], ["Pt", "1d", 0.5, 0.5, 0.5], ["Pt", "4i", 0, 0.5, 0.2488]], "relaxed_in": "r²SCAN", "starting_structure": "a calculated one from the Alexandria database"}, "values": {"magnetic_order": "antiferromagnetic", "kind_of_order_is_decided_in_this_method": true, "net_moment_μB_per_formula_unit": 0.0, "site_moments_μB": {"Mo": [0.53, -0.53], "Fe": [3.53, -3.53], "Pt3": [0.03, -0.03, 0.0]}, "with_spin_orbit": {"sizes_of_spin_moments_μB": {"Mo": 0.45, "Fe": 3.51}}, "without_it_on_the_same_k_points": {"sizes_of_spin_moments_μB": {"Mo": 0.51, "Fe": 3.53}}, "list_of_orders": [{"order": "the ground state's order (spins opposed in half of the Fe–Fe pairs at 3.93 Å and none at 7.78 Å)", "energy_meV_per_magnetic_atom": -7.8}, {"order": "parallel spins on Fe with Mo opposed", "energy_meV_per_magnetic_atom": 0}, {"order": "spins opposed in half of the Fe–Fe pairs at 3.93 Å and all at 7.78 Å", "energy_meV_per_magnetic_atom": 1.7}, {"order": "spins opposed in 1/4 of the Fe–Fe pairs at 3.93 Å and none at 7.78 Å", "energy_meV_per_magnetic_atom": 6.2}, {"order": "spins opposed in all of the Fe–Fe pairs at 3.93 Å and none at 7.78 Å", "energy_meV_per_magnetic_atom": 27}]}, "ground_state": {"method": "r²SCAN", "program": "dft", "energy_above_hull_meV_per_atom": 47}, "notes_on_the_results": {"notes": ["By their coarse meshes of k-points, the list's energies can be several meV off.", "Spins are opposed in half of the Fe–Fe pairs at 3.91 Å and in all at 5.53 Å. The spins form alternating (100) layers, 3.9 Å apart.", "This is the lowest state found from nine collinear starts. The list's distances and energies, per Fe, are from rougher runs with fewer k-points, on the structure relaxed from parallel spins. With the two compared states relaxed and with the full k-points, this state lies 24 meV per Fe below the state whose large Fe spins are parallel. The list leaves out further states, from +32 up.", "In its magnetic order, a distortion strains the crystal by up to 0.5%, which is averaged out in the structure that is given."]}}